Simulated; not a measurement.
{"formula": "Bi4CdS7", "space_group": "Cm", "property": "effective masses", "method": {"name": "r²SCAN+rVV10 without spin–orbit coupling or phonons, as the bare bands' conductivity masses, averaged over each edge's carriers at 300 K", "program": "The DFT code and BoltzTraP2 26.3.1"}, "notes": ["A carrier's mass is the harmonic mean over directions.", "The distance to the next band is the least at one k-point, among the states within 0.1 eV of the edge.", "Spin–orbit coupling on its heavy atoms can change the masses markedly.", "Coordinates of k are in the reciprocal axes of the conventional cell.", "The remaining notes are on the crystal's structure and ground state.", "Without spin–orbit coupling, the gap in r²SCAN+rVV10 of a compound of Pb, Bi or Po can be far wider than the real one, as it is in PbTe and Bi₂Te₃.", "With spin–orbit coupling a gap in r²SCAN+rVV10 is usually too narrow, so it needn't be nearer the real one than the gap without."], "caution": "Some of these results are doubtful; see the notes after them.", "structure": {"cell": {"a": 13.098, "b": 3.982, "c": 11.919, "beta": 105.36}, "sites": [["Bi", "2a", 0, 0, 0], ["Bi", "2a", 0.1424, 0, 0.4301], ["Bi", "2a", 0.3084, 0, 0.1533], ["Bi", "2a", 0.6599, 0, 0.7474], ["Cd", "2a", 0.894, 0, 0.5678], ["S", "2a", 0.0261, 0, 0.7715], ["S", "2a", 0.2746, 0, 0.6399], ["S", "2a", 0.3455, 0, 0.9448], ["S", "2a", 0.531, 0, 0.5316], ["S", "2a", 0.6598, 0, 0.0376], ["S", "2a", 0.7612, 0, 0.3671], ["S", "2a", 0.9605, 0, 0.2133]], "relaxed_in": "r²SCAN+rVV10", "starting_structure": "a calculated one from the Alexandria database"}, "values": {"electron_mass_mₑ": 0.29, "electron_masses_by_direction_mₑ": {"along b": 0.15, "along a": 0.27, "normal to the ab plane": 21}, "electron_density_of_states_mass_mₑ": 0.63, "effective_density_of_conduction_states_at_300_K_per_cm3": 1.3e+19, "conduction_bottom_at": "zone-boundary point k = (1, 0, −0.5)", "distance_to_the_next_conduction_band_eV": 0.19, "hole_mass_mₑ": 0.63, "hole_masses_by_direction_mₑ": {"at 14° from a": 0.52, "along b": 0.54, "at 14° from the normal to the ab plane": 1.1}, "hole_density_of_states_mass_mₑ": 1.1, "effective_density_of_valence_states_at_300_K_per_cm3": 3e+19, "valence_top_at": "near k = (0, 0.26, 0.48)", "distance_to_the_next_valence_band_eV": 0.3}, "ground_state": {"method": "r²SCAN+rVV10", "program": "dft", "energy_above_hull_meV_per_atom": 15, "magnetic_order": "none"}, "notes_on_the_results": {"on_the_method": {"known_error": "Spin–orbit coupling takes much of this crystal's gap, so these masses can be far off, which our tests don't cover."}}, "run_times": {"this_property": ["r²SCAN+rVV10 single point with band energies, 6 runs (12 atoms, 36 k-points): from 11 s (bands at 64 k-points) to 40 s (bands at 320 k-points) on 16 vCPUs (Intel Xeon), summing to 2.6 min.", "r²SCAN+rVV10 single point with band energies (12 atoms, 36 k-points, bands at 1 k-point): 13 s on 4 vCPUs (Intel Xeon).", "BoltzTraP2, band interpolation and Boltzmann transport (12 atoms, 5 bands, 620 irreducible k-points): 24 s on 4 vCPUs (AMD EPYC).", "Together these used 44 vCPU-minutes."]}}